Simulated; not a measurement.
{"formula": "PbMoO4", "space_group": "I4_1/a", "property": "relaxed structure and ground state", "method": {"name": "PBE", "program": "dft", "in_general": "The crystal is relaxed with density functional theory in a plane-wave PAW code, using PBE, a GGA functional, with spin. DFT starts from a learned potential's guess (PET-MAD or PET-OMat) where that lies near the starting structure, and from the starting structure too where the guess goes far. A few collinear magnetic orders are tried wherever a moment survives, and the relaxation keeps the starting symmetry unless such an order lowers it. All this is at 0 K, for perfectly ordered crystals, without zero-point energy, spin–orbit coupling, a Hubbard U or long-range dispersion forces.", "caveats": ["Spin–orbit coupling, which is left out, may narrow this gap. In our tests on 186 insulators with lead, pooled over methods from PBE and r²SCAN to hybrids and G₀W₀, it took 0.3 eV off the gap in the median, and up to 1.4."]}, "values": {"volume_Å3_per_atom": 15.57, "density_g_per_cm3": 6.52, "formation_energy_eV_per_atom": -1.838, "band_gap_eV": 2.83, "least_direct_gap_eV": 2.93, "magnetic_order": "none"}, "structure": {"origin_choice": 2, "cell": {"a": 5.51, "c": 12.313}, "sites": [["Pb", "4a", 0, 0.25, 0.125], ["Mo", "4b", 0, 0.25, 0.625], ["O", "16f", 0.1346, 0.0154, 0.705]], "relaxed_in": "PBE", "starting_structure": "a measured one from the Crystallography Open Database", "before_relaxation": {"space_group": "I4_1/a", "origin_choice": 2, "cell": {"a": 5.431, "c": 12.106}, "sites": [["Pb", "4a", 0, 0.25, 0.125], ["Mo", "4b", 0, 0.25, 0.625], ["O", "16f", 0.1366, 0.0148, 0.7061]]}}, "measured": ["Measured at an unlisted temperature: a = 5.431 Å and c = 12.106 Å (Leciejewicz, Zeitschrift für Kristallographie 121, 158, 1965; COD 9008105). The relaxed volume is 4.7% larger. In the measured cell, the relaxed fractional coordinates put every atom within 0.02 Å of its measured place."], "notes_on_the_results": {"notes": ["Relaxed PbMoO₄: space group I4_1/a, 12 atoms in the primitive cell, 15.57 Å³ per atom, 6.52 g/cm³", "Neighbours: Pb has 8 O (4 at 2.66 and 4 at 2.68 Å) [PbO₈ triangular dodecahedron]. Mo has 4 O at 1.79 Å [MoO₄ tetrahedron]. O has 1 Mo at 1.79 Å and 2 Pb at 2.66 and 2.68 Å. The shortest Pb–Mo distance is 3.90 Å.", "Formation energy: −1.838 eV per atom, from fcc Pb (space group Fm-3m), bcc Mo (space group Im-3m) and O₂ molecules.", "Magnetism: no moments survive from a start with parallel spins.", "Band gap (PBE): 2.83 eV, indirect, from a point near k = (0.33, 0.39, 0) to a point near k = (0.48, 0.03, 0). The least direct gap is 2.93 eV, at a point near k = (0.46, 0.03, 0). Spin–orbit coupling, which is left out, may narrow this gap. In our tests on 186 insulators with lead, pooled over methods from PBE and r²SCAN to hybrids and G₀W₀, it took 0.3 eV off the gap in the median, and up to 1.4. Here k is in the reciprocal axes of the conventional cell."]}, "run_times": {"this_calculation": ["PBE single point (12 atoms, 75 k-points, spin-polarised): 14 s on 4 vCPUs (Intel Xeon).", "PBE relaxation (12 atoms, 75 k-points, 11 steps): 64 s on 4 vCPUs (Intel Xeon).", "PBE relaxation (12 atoms, 200 k-points, 2 steps): 9 s on 16 vCPUs (Intel Xeon).", "PBE single point with band energies, 3 runs (12 atoms, 4×4×4 k-mesh): from 8 s (bands at 51 k-points) to 10 s (bands at 21 k-points) on 4 vCPUs (Intel Xeon), summing to 27 s.", "Together these used 9.4 vCPU-minutes."]}}